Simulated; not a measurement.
{"subject": "Segregation of Ta to the coincidence interface of Ru(0001) with β-Si3N4(0001)", "series": ["Guests at the coincidence interface of Ru(0001) with β-Si3N4(0001), in which the guest changes", "Ta at the interfaces of Ru (hcp), in which the other material or the faces that meet changes"], "method": "Plane-wave PAW r²SCAN, at a cutoff of 510 eV, with no spin–orbit coupling, zero-point energy or entropy. The periodic cell has 318 sites and one guest for every 1.58 nm² of the interface, 13.5 Å from its images. Its size is fixed, and its second interface, whose atoms are held, is 12.5 Å away across the Ru. The learned potential PET-MAD proposed forms at the interface from 33 starts. r²SCAN relaxed 6 of those forms, mostly the likeliest to be lowest. The perfect crystal, in a cell of 96 sites, was searched likewise. The starts had the guest both on sites and in holes, and an atom that it replaces goes to the perfect crystal. A guest beside a vacancy wasn't tried, and a large one may lie lower there. Nor was it tried on the sites of the Si3N4 or inside that, where it may lie lower. Relaxations ran to 0.015 eV/Å, looser than the program's default, on 2 k-points with a Gaussian smearing of 0.25 eV. Each energy is a single point on 16 k-points, at a smearing of 0.15 eV, with a search for lower electronic states, extrapolated to no smearing. In those the program solves a few k-points and interpolates to the rest, which isn't its default, and the search's trials take a coarser mesh. The other cells' meshes are about as dense. The other methods are such single points on r²SCAN's lowest structures, scaled to their own volume of Ru: PBEsol (480 eV, lengths × 0.9954) and RPBE (480 eV, lengths × 1.0116). Neighbours are an element's atoms up to 1.25 times as far as its nearest. A segregation energy is a form's energy less that of the guest's lowest form in the perfect crystal, so a negative one means that the interface binds it. Whether the guest would dissolve or precipitate isn't tested.", "known_errors": "In our tests on 6 cases at interfaces, twice the area moved the lowest segregation energy by 0.04 eV on average (8% of the mean size, and at most 0.11 eV), and the change in the work of separation by 0.07 eV on average (8% of the mean size, and at most 0.18 eV). Harder searches on other potentials found a form over 0.05 eV lower, in the bulk or at the interface, in none of 20 random cases, and on the faces in 4 of 20. None of those tests had a compound wire or SiO2. ", "lab_check": "Too few measurements could be compared to pass or fail our segregation energies at interfaces. Against the only one, a loosely measured enthalpy at Al's interface with Al₂O₃, r²SCAN bound the guest too weakly, by 57% of the measured size.", "clean_interface": {"method": "r²SCAN", "surface_cells_of_wire_and_partner": [25, 3], "angle_between_their_shortest_lattice_vectors_deg": 30.0, "wire_strain_percent": 0, "partner_principal_strains_percent": [2.6, 2.6], "wire_thickness_A": 12.5, "partner_thickness_A": 12.0, "wire_atoms_in_a_full_layer": 25, "wire_atoms_added_at_the_interface": 0, "wires_outer_layers": [{"atoms": 25, "spacing_from_the_partners_first_layer_A": 2.01}], "pairs_across_the_interface": {"Ru-N": {"shortest_A": 2.09, "within_2.6_A": {"pairs_per_nm2": 11.4, "mean_A": 2.26}}, "Ru-Si": {"shortest_A": 2.3, "within_3.08_A": {"pairs_per_nm2": 17.1, "mean_A": 2.69}}}, "work_of_separation_J_m2": 2.63, "work_of_parting_one_layer_within_the_wire_J_m2": 5.14, "found_by": "learned potentials' searches over translations and the number of the wire's atoms, with the lowest forms relaxed in r²SCAN. The orientation and termination were chosen, and the interface was kept sharp."}, "in_the_perfect_crystal": [{"form": "in place of Ru", "r²SCAN": {"site_without_the_guest": {"neighbours": "12 Ru at a mean 2.67 Å", "Voronoi_volume_A3": 13.5}, "guest_to_neighbours_A": {"Ru": [2.68, 2.68, 2.68, 2.68, 2.68, 2.68, 2.74, 2.74, 2.74, 2.74, 2.74, 2.74]}, "guest_Voronoi_volume_A3": 14.0, "largest_move_of_the_host_A": 0.03, "guest_Bader_charge_e": 1.4, "guest_Hirshfeld_moment_muB": 0.0}, "PBEsol": {"guest_Hirshfeld_moment_muB": 0.0}, "RPBE": {"guest_Hirshfeld_moment_muB": 0.0}}], "at_the_interface": [{"form": "in place of Ru, 1.0 Å from the plane", "such_places_per_nm2": 1.89, "r²SCAN": {"site_without_the_guest": {"neighbours": "1 N at a mean 2.15 Å and 9 Ru at a mean 2.68 Å", "Voronoi_volume_A3": 14.2}, "guest_to_neighbours_A": {"N": [2.04], "Ru": [2.67, 2.68, 2.72, 2.77, 2.77, 2.81, 2.84, 2.85, 2.86]}, "guest_Voronoi_volume_A3": 15.0, "largest_move_of_the_host_A": 0.18, "guest_Bader_charge_e": 1.59, "guest_Hirshfeld_moment_muB": 0.0, "segregation_energy_eV": -1.15}, "PBEsol": {"guest_Hirshfeld_moment_muB": 0.0}, "RPBE": {"guest_Hirshfeld_moment_muB": 0.0}}, {"form": "in place of Ru, 0.9 Å from the plane", "such_places_per_nm2": 1.89, "r²SCAN": {"site_without_the_guest": {"neighbours": "1 N at a mean 2.19 Å and 9 Ru at a mean 2.68 Å", "Voronoi_volume_A3": 14.1}, "guest_to_neighbours_A": {"N": [2.07], "Ru": [2.69, 2.71, 2.73, 2.75, 2.76, 2.77, 2.78, 2.79, 2.8]}, "guest_Voronoi_volume_A3": 14.6, "largest_move_of_the_host_A": 0.16, "guest_Bader_charge_e": 1.6, "guest_Hirshfeld_moment_muB": 0.0, "segregation_energy_eV": -0.98}}, {"form": "in place of Ru, 1.0 Å from the plane (the tightest site)", "such_places_per_nm2": 1.89, "r²SCAN": {"site_without_the_guest": {"neighbours": "1 N at a mean 2.09 Å, 1 Si at a mean 2.44 Å and 9 Ru at a mean 2.68 Å", "Voronoi_volume_A3": 12.8}, "guest_to_neighbours_A": {"N": [2.01], "Si": [2.58], "Ru": [2.63, 2.64, 2.66, 2.67, 2.71, 2.81, 2.83, 2.84, 2.93]}, "guest_Voronoi_volume_A3": 13.5, "largest_move_of_the_host_A": 0.2, "guest_Bader_charge_e": 1.57, "guest_Hirshfeld_moment_muB": 0.0, "segregation_energy_eV": -0.6}}, {"form": "in place of Ru, 1.0 Å from the plane", "such_places_per_nm2": 1.89, "r²SCAN": {"site_without_the_guest": {"neighbours": "1 N at a mean 2.49 Å, 9 Ru at a mean 2.68 Å and 1 Si at a mean 2.62 Å", "Voronoi_volume_A3": 14.9}, "guest_to_neighbours_A": {"N": [2.31], "Ru": [2.56, 2.66, 2.7, 2.72, 2.73, 2.78, 2.79, 2.85, 2.89], "Si": [2.7]}, "guest_Voronoi_volume_A3": 15.3, "largest_move_of_the_host_A": 0.17, "guest_Bader_charge_e": 1.47, "guest_Hirshfeld_moment_muB": 0.0, "segregation_energy_eV": -0.6}}, {"form": "in place of Ru, 1.0 Å from the plane (the roomiest site)", "such_places_per_nm2": 1.89, "r²SCAN": {"site_without_the_guest": {"neighbours": "9 Ru at a mean 2.66 Å, 4 N at a mean 3.35 Å and 2 Si at a mean 3.29 Å", "Voronoi_volume_A3": 15.1}, "guest_off_that_site_A": 0.31, "guest_to_neighbours_A": {"N": [2.55, 2.89], "Ru": [2.65, 2.66, 2.72, 2.73, 2.73, 2.8, 2.8, 2.85, 2.92], "Si": [2.92, 3.37]}, "guest_Voronoi_volume_A3": 15.2, "largest_move_of_the_host_A": 0.31, "guest_Bader_charge_e": 1.45, "guest_Hirshfeld_moment_muB": 0.0, "segregation_energy_eV": -0.53}}, {"form": "in place of Ru, 0.9 Å from the plane", "such_places_per_nm2": 1.89, "r²SCAN": {"site_without_the_guest": {"neighbours": "2 N at a mean 2.61 Å, 2 Si at a mean 2.66 Å and 9 Ru at a mean 2.70 Å", "Voronoi_volume_A3": 13.4}, "guest_to_neighbours_A": {"N": [2.3, 2.61], "Ru": [2.59, 2.66, 2.67, 2.69, 2.69, 2.78, 2.78, 2.8, 2.94], "Si": [2.64, 2.75]}, "guest_Voronoi_volume_A3": 13.6, "largest_move_of_the_host_A": 0.2, "guest_Bader_charge_e": 1.49, "guest_Hirshfeld_moment_muB": 0.0, "segregation_energy_eV": -0.49}}], "lowest_form": {"segregation_energy_eV": {"r²SCAN": -1.15, "PBEsol": -1.1, "RPBE": -1.06}, "agreement": "The methods agree on the sign. In r²SCAN, PBEsol and RPBE the interface binds the guest. They span 0.09 eV, or 8% of the largest."}, "cohesion": {"method": "The cell is parted between its two materials by 13 Å of vacuum, with a dipole correction, and relaxed. The change in the work of separation is the guest's energy on the faces less that in its lowest form at the interface (Rice and Wang's measure), so a positive one strengthens it and a negative one embrittles it. This is ideal brittle parting, with no plasticity, and it matters only as far as the guest gathers there. r²SCAN relaxed 5 of the potential's forms on the faces. The two materials stay joined at the cell's second interface.", "lab_check": "This sort missed its lab check, of the sign of a guest's effect on adhesion. With the guest in the lowest form that counted on either face, r²SCAN (in some cases r²SCAN+rVV10) had the right sign in 12 of 13 cases where it lowers a measured adhesion, and in 6 of 11 where it raises one (3 of 11 before we found values on oxides' faces unsound, and stopped counting them). With the guest kept on the wire's face those were 9 of 13 and 9 of 11. Most of the measurements are loose, and a bare face can be far more reactive than a real one.", "doubts": ["Some of these results are doubtful; see the notes after them."], "with_the_guest_on_the_face_of_the_wire": {"form": "in place of Ru, 2.0 Å beneath the outermost plane of the face of Ru", "r²SCAN": {"site_without_the_guest": {"neighbours": "12 Ru at a mean 2.66 Å", "Voronoi_volume_A3": 13.2}, "guest_to_neighbours_A": {"Ru": [2.59, 2.59, 2.59, 2.72, 2.72, 2.72, 2.73, 2.73, 2.73, 2.73, 2.73, 2.73]}, "guest_Voronoi_volume_A3": 13.8, "largest_move_of_the_host_A": 0.08, "guest_Bader_charge_e": 1.46, "guest_Hirshfeld_moment_muB": 0.0, "change_in_work_function_eV": -0.05, "segregation_energy_eV": -0.53}, "PBEsol": {"guest_Hirshfeld_moment_muB": 0.0}, "RPBE": {"guest_Hirshfeld_moment_muB": 0.0}, "change_in_work_of_separation_eV_per_guest": {"r²SCAN": 0.62, "PBEsol": 0.63, "RPBE": 0.59}, "at_this_coverage": {"r²SCAN": {"J_m2": 0.06, "percent_of_the_clean_work": 2.4}}, "agreement": "The methods agree on the sign. In r²SCAN, PBEsol and RPBE it raises the work of separation of the interface. They span 0.04 eV, or 6% of the largest."}, "with_the_guest_on_the_face_of_the_other_material": {"form": "added, 0.2 Å beyond the outermost plane of the face of Si3N4", "r²SCAN": {"guest_to_neighbours_A": {"N": [2.05, 2.07, 2.14], "Si": [2.55, 2.83, 3.03, 3.12]}, "largest_move_of_the_host_A": 1.3, "guest_Bader_charge_e": 1.92, "guest_Hirshfeld_moment_muB": 0.96, "change_in_work_function_eV": -0.05, "segregation_energy_eV": 0.34}, "PBEsol": {"guest_Hirshfeld_moment_muB": 0.9}, "RPBE": {"guest_Hirshfeld_moment_muB": 0.96}, "change_in_work_of_separation_eV_per_guest": {"r²SCAN": 1.49, "PBEsol": 1.33, "RPBE": 1.57}, "at_this_coverage": {"r²SCAN": {"J_m2": 0.15, "percent_of_the_clean_work": 5.7}}, "agreement": "The methods agree on the sign. In r²SCAN, PBEsol and RPBE it raises the work of this parting, which isn't the easiest. They span 0.24 eV, or 15% of the largest."}, "notes_on_the_results": {"doubts": ["So its faces are metastable, and the value of a guest that disturbs them is unsure by up to about 0.7 eV.", "The bare Si3N4 is rough and soft. "]}}, "structure": {"about": "The lowest form at the interface, relaxed in r²SCAN, in Å, from the guest outwards. The interface is normal to z.", "cell": [[13.522, 0.0, 0.0], [-6.761, 11.71, 0.0], [0.0, 0.0, 24.551]], "atoms": "Ta 0.00 0.00 0.00; N -0.26 -0.91 1.81; Ru -1.33 -2.30 -0.25; Ru 2.64 0.01 -0.43; Ru -2.68 0.01 -0.46; Ru -1.44 2.35 -0.23; Ru 1.38 2.40 -0.23; Ru 1.46 -2.39 -0.31; Ru -0.03 1.56 -2.37; Ru 1.31 -0.79 -2.41; Ru -1.31 -0.80 -2.42; Si 0.36 -2.52 1.78; Si -0.73 -0.02 3.19; N 0.00 1.57 3.05; Si 2.91 -0.67 1.74; N 2.13 -2.29 1.83; Si -3.36 0.13 1.74; N 2.35 2.53 1.68; Ru -0.01 -3.13 -2.34; Ru 2.65 1.61 -2.38; Ru -2.71 1.57 -2.40; Si 1.76 1.73 3.10; N 2.46 0.14 3.20; N -2.46 0.13 3.22; N -2.01 3.12 1.69; Si -1.03 3.01 3.10; Ru -0.01 0.01 -4.49; Ru 3.94 2.31 -0.22; Ru -4.05 -2.26 -0.20; Ru -0.03 4.62 -0.44; N -0.09 -3.42 3.17; N -0.23 -0.92 4.60; Ru -4.13 2.22 -0.33; Ru -2.70 -3.10 -2.31; Ru 0.01 -4.74 -0.30; Ru -1.41 3.85 -2.40; Ru 4.14 -2.35 -0.17; Ru 1.34 3.89 -2.40; Ru 4.06 -0.80 -2.40; Ru 2.74 -3.17 -2.35; Ru -4.10 -0.81 -2.41; N -4.50 -1.22 1.68; N -4.37 1.62 1.81; N 4.64 -0.95 1.67; Ru 2.69 0.01 -4.48; Si 3.29 -3.65 1.78; Ru -2.72 0.00 -4.49; Ru 1.34 -2.37 -4.49; Ru -1.36 -2.35 -4.50; Ru 1.33 2.34 -4.52; Ru -1.37 2.33 -4.51; Si -3.72 3.28 1.76; Si 0.48 -2.54 4.59; Ru -2.61 -4.63 -0.27; Ru 5.31 -0.03 -0.19; Ru -2.66 4.62 -0.23; N -0.01 4.41 3.20; Si 3.35 3.92 1.76; Ru 2.62 4.80 -0.33; Ru -5.48 -0.09 -0.17; Si 0.45 5.20 1.73; Si 2.97 -0.74 4.60; Ru 2.69 -4.84 -0.27; N 2.24 -2.36 4.57; N -2.21 -4.85 1.77; N 2.26 2.60 4.55; Si -3.49 0.13 4.61; N -2.04 3.00 4.55; N 2.30 -5.05 1.77; Si -1.11 -4.86 3.08; Ru 5.35 1.55 -2.30; N 2.25 5.32 1.81; Si -0.73 -0.05 6.02; Ru 4.04 3.90 -2.34; Ru -1.37 -5.47 -2.34; Ru 1.35 -5.48 -2.34; Ru -4.09 3.90 -2.34; Ru -5.49 1.52 -2.34; N -0.01 1.56 5.98; Si -5.03 -2.13 3.07; Si -3.92 -4.69 1.78; Ru 4.03 2.34 -4.48; Ru -0.01 -4.69 -4.46; Ru 4.05 -2.36 -4.46; Ru -0.02 4.68 -4.47; Si 1.75 1.75 5.99; Ru -4.08 -2.35 -4.46; Ru -4.09 2.34 -4.47; N 2.48 0.13 6.03; Si -6.14 1.30 1.78; N 4.33 -3.73 3.18; N -2.49 0.12 6.04; Si 5.70 -0.95 3.07; N -4.51 -1.31 4.55; N -4.36 -3.75 3.18; N -4.52 1.57 4.57; N 4.73 -0.91 4.55; Ru 5.39 -3.16 -2.29; N 4.34 3.98 3.16; N -4.28 4.11 3.16; Si -3.80 3.19 4.57; Si -1.05 2.99 5.99; Si 3.29 -3.78 4.59; Ru 1.32 -0.80 -6.63; Ru -0.02 1.56 -6.65; Ru -1.37 -0.79 -6.64; N -0.03 -3.39 6.02; Si 3.30 4.03 4.57; N -2.05 -4.83 4.57; Ru 5.40 0.00 -4.46; Ru -2.72 -4.67 -4.46; Si 0.50 5.29 4.60; Ru 2.70 -4.70 -4.46; Ru 2.70 4.69 -4.48; Ru -2.73 4.68 -4.49; Ru -5.45 -0.01 -4.46; Ru 6.71 -0.77 -2.29; Ru 6.75 -2.35 -0.29; Ru 4.06 -5.50 -2.31; Ru -5.49 4.68 -0.29; Ru 5.46 -4.74 -0.19; N 2.25 -5.19 4.56; Ru -6.90 2.40 -0.26; Ru -0.02 -3.11 -6.62; Ru 2.69 1.56 -6.64; Ru -2.73 1.57 -6.62; N 2.26 5.47 4.56; N -6.75 0.45 3.18; N -0.02 4.43 6.03; N -0.25 -0.93 7.44; Si -3.80 -4.62 4.60; N -6.86 2.86 1.77; N 6.75 -2.34 2.97; Si -1.06 -4.83 5.99; Ru 2.68 -3.13 -6.62; Ru 1.35 3.90 -6.63; Ru 4.04 -0.78 -6.64; Ru -2.72 -3.13 -6.63; Ru -1.38 3.90 -6.65; Ru -4.07 -0.79 -6.64; Si 6.07 -3.95 3.07; Si 0.49 -2.54 7.45; Si -6.28 1.36 4.60; Si 2.96 -0.73 7.48; Si -5.02 -2.16 5.99; N 2.24 -2.34 7.48; Ru -6.79 3.89 -2.33; N 2.26 2.59 7.42; Si -5.02 5.71 3.08; Si -3.48 0.13 7.48; N -2.04 3.01 7.42; N -4.28 -3.76 6.03; N 4.28 -3.79 6.03; Si 5.71 -0.92 5.99; N 6.60 -4.86 1.67; N 4.28 4.02 6.01; N -4.28 4.04 6.01; Ru 5.39 -4.68 -4.46; Ru -5.43 4.67 -4.46; Ru 6.74 -2.34 -4.51; Ru -6.80 2.33 -4.46; Ru 4.02 3.89 -6.62; Ru 5.39 1.56 -6.62; Ru 1.34 -5.46 -6.62; Ru -4.06 3.88 -6.63; Ru -5.42 1.57 -6.62; Ru -1.39 -5.47 -6.62; Ru -0.02 -0.05 -8.78; N -4.51 -1.31 7.44; N 4.72 -0.90 7.43; N -6.98 2.98 4.57; N -4.52 1.56 7.48; Si -0.73 -0.05 8.86; Si -7.42 3.82 3.08; Si -3.81 3.17 7.44; Ru 6.74 -5.45 -2.39; Ru 8.13 -3.11 -2.29; Si 3.29 -3.77 7.48; N -0.02 1.56 8.87; Si 3.28 4.04 7.44; N -2.05 -4.80 7.43; Ru 5.38 -3.13 -6.63; N -6.79 0.52 6.03; Ru 2.67 -0.01 -8.71; Ru -2.72 0.02 -8.71; Si 0.48 5.27 7.48; Si 1.74 1.74 8.85; N -6.77 5.46 3.00; Ru -1.38 -2.36 -8.79; Ru 1.38 2.36 -8.79; Ru 1.31 -2.33 -8.81; Ru -1.41 2.36 -8.79; N 2.46 0.13 8.92; N -2.49 0.13 8.92; Ru 8.05 -4.59 -0.17; N 6.52 -4.81 4.55; N 6.75 -2.35 5.97; N 2.26 -5.21 7.43; Ru -8.10 4.72 -0.29; Si 6.04 -3.96 5.99; Si -1.05 2.99 8.85; Ru 6.74 -0.77 -6.63; Ru 4.04 -5.47 -6.63; N -0.01 -3.39 8.88; N 2.24 5.46 7.48; Si -3.81 -4.63 7.48; Si -5.01 5.66 5.99; Ru -0.04 -4.67 -8.68; Si -6.28 1.37 7.48; Ru 0.00 4.67 -8.71; Ru 4.00 -2.31 -8.74; Ru -4.06 -2.33 -8.77; N -0.02 4.42 8.92; Ru 4.06 2.34 -8.78; Ru -4.04 2.35 -8.81; Si -1.05 -4.82 8.86; Ru -6.77 3.88 -6.62; Ru -5.37 0.02 -8.74; Ru 5.37 0.00 -8.77; Ru 2.71 -4.67 -8.76; N -0.20 -0.93 10.26; Ru -2.74 -4.68 -8.76; Ru 2.69 4.65 -8.81; Si -7.48 3.84 5.99; Ru -2.73 4.70 -8.79; Ru 8.10 -4.67 -4.46; Ru -8.13 4.68 -4.46; Si -5.02 -2.16 8.87; N -6.77 5.46 5.98; Si 5.70 -0.92 8.87; N -4.29 -3.76 8.92; N 4.28 -3.79 8.92; N 4.26 4.03 8.87; N -7.01 2.97 7.43; N -4.30 4.02 8.87; Si 0.51 -2.55 10.33; N 2.23 2.64 10.26; Si 2.93 -0.73 10.40; Ru -0.02 1.56 -10.76; N -2.08 2.96 10.26; Ru 8.11 -3.14 -6.62; Ru 6.74 -5.47 -6.64; N 2.26 -2.35 10.46; Si -3.47 0.15 10.40; Ru -1.44 -0.85 -10.84; N 6.51 -4.83 7.44; Ru 1.36 -0.76 -10.93; Ru 9.45 -5.40 -2.34; N -6.79 0.51 8.92; Ru -5.40 4.69 -8.69; Ru 6.74 -2.35 -8.73; N -4.50 -1.25 10.27; Ru 2.78 1.52 -10.84; Ru -0.03 -3.14 -10.87; Ru -6.77 2.32 -8.76; N 4.66 -0.92 10.27; Ru 5.41 -4.71 -8.77; Ru -2.72 1.52 -10.93; N 6.75 -2.35 8.89; Si 6.03 -3.96 8.87; Si -3.84 3.15 10.33; N -4.54 1.54 10.46; N -2.08 -4.82 10.27; Si 3.31 -3.79 10.41; Ru 2.68 -3.11 -10.81; Si 3.27 4.07 10.33; Ru -1.39 3.99 -10.84; Si -5.01 5.64 8.86; Si 0.49 5.25 10.40; Ru 4.05 -0.78 -10.91; Ru -4.07 -0.80 -10.91; Ru 1.30 3.91 -10.93; Ru -2.81 -3.18 -10.89; Si -0.65 -0.09 11.68; N 2.25 -5.18 10.27; N -0.02 1.56 11.64; Si 1.73 1.83 11.68; Si -3.81 -4.60 10.41; N 2.23 5.49 10.46; N 2.38 0.16 11.83; N -2.42 0.18 11.83; Ru 1.36 -5.43 -10.71; Si -1.13 2.93 11.68; Ru -1.42 -5.47 -10.71; N -0.06 -3.42 11.66; Ru -5.40 1.56 -10.81; Si -7.50 3.84 8.86; Ru 4.06 3.90 -10.87; Si -6.31 1.35 10.41; Ru -4.08 3.92 -10.87; Ru 5.49 1.51 -10.89; Ru 5.34 -3.07 -10.72; N -6.78 5.46 8.89; N -0.01 4.33 11.83; Si -1.06 -4.78 11.67; Ru 6.82 -0.77 -10.72; N -6.99 2.96 10.27; Ru 9.45 -5.48 -6.62; Ru -8.14 4.65 -8.69; Ru 4.03 -5.36 -10.89; Ru 8.09 -4.74 -8.74; Si -4.95 -2.05 11.73; Si 5.57 -0.91 11.73; N -4.15 -3.62 11.82; N 4.31 4.01 11.66; N -4.31 4.08 11.66; N 6.55 -4.86 10.27; N 4.33 -3.99 11.82; Ru -6.76 3.86 -10.71; N 6.74 -2.35 11.67; N -6.99 0.57 11.82; Ru 8.07 -3.20 -10.72; Si 6.09 -4.08 11.73; Si -4.99 5.63 11.67; Ru 6.73 -5.46 -10.91; Si -7.53 3.82 11.67; N -6.78 5.46 11.67; Ru 9.44 -5.49 -10.81"}, "run_times": ["relaxations with the learned potential PET-MAD, which propose the guest's sites, 3 runs (96 to 318 atoms): 176 to 1,043 s each on 16 vCPUs (AMD EPYC).", "r²SCAN relaxation, 4 runs (96 to 97 atoms): 80 to 869 s each on 8 vCPUs (AMD EPYC, Intel Xeon).", "r²SCAN single point, with a search for lower electronic states, in the DFT code, 2 runs (96 atoms): 664 to 991 s each on 8 vCPUs (AMD EPYC).", "PBEsol stresses of the perfect crystal, for its lattice, in the DFT code (2 atoms): 13 s on 16 vCPUs (AMD EPYC).", "PBEsol single point, with a search for lower electronic states, in the DFT code, 2 runs (96 atoms): 512 to 578 s each on 8 vCPUs (AMD EPYC).", "RPBE stresses of the perfect crystal, for its lattice, in the DFT code (2 atoms): 13 s on 16 vCPUs (AMD EPYC).", "RPBE single point, with a search for lower electronic states, in the DFT code, 2 runs (96 atoms): 588 to 946 s each on 8 vCPUs (AMD EPYC, Intel Xeon).", "r²SCAN relaxation, 8 runs (318 atoms): 439 to 857 s each on 16 vCPUs (AMD EPYC, Intel Xeon).", "r²SCAN single point, with a search for lower electronic states, in the DFT code, 10 runs (318 atoms): 98 to 161 s each on one H200.", "PBEsol single point, with a search for lower electronic states, in the DFT code, 5 runs (318 atoms): 54 to 79 s each on one H200.", "RPBE single point, with a search for lower electronic states, in the DFT code, 5 runs (318 atoms): 66 to 84 s each on one H200.", "r²SCAN relaxation, 8 runs (318 to 319 atoms): 18 to 35 s each on one H200.", "r²SCAN relaxation, 2 runs (318 to 319 atoms): 30 to 62 s each on one H100.", "r²SCAN single point, with a search for lower electronic states, in the DFT code (319 atoms): 124 s on one H100.", "PBEsol single point, with a search for lower electronic states, in the DFT code (319 atoms): 94 s on one H100.", "RPBE single point, with a search for lower electronic states, in the DFT code (319 atoms): 97 s on one H100."]}